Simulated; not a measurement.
{"reaction": "Sc(OEt)3 → ScH(OEt)2 + MeCHO", "what": "β-Hydride elimination from OEt in triethoxoscandium, in the gas", "ligands": {"OEt": "ethoxo"}, "about": "Each species is calculated as one uncharged molecule in vacuum, in its lowest form found, whatever its form in a real solid, liquid or vapour. Molecules are chosen to fill series, and some have never been made.", "series": ["β-Hydride elimination from OEt in M(OEt)3, in the gas", "β-Hydride elimination from X in ScX3, in the gas"], "method": {"program": "The DFT code, in Gaussian basis sets, with all electrons and scalar relativity (X2C).", "structures": "Shapes, conformers and spins were searched with the learned potential OrbMol-v2. The lowest few of each spin were then relaxed in PBE0-D3(BJ), which also gave the harmonic vibrations. That used x2c-TZVPPall on C and H, and the energies' basis on other atoms.", "energies": "Single points on those structures, each with a search for lower electronic states, in x2c-TZVPPall (quadruple zeta from K on) with added diffuse functions, and with no counterpoise correction. Open shells are unrestricted, and so is a singlet where that lowers it. Each species has the spin that is lowest in ωB97M-V, which is the main method. ωB97M(2) is a double hybrid.", "CCSD(T)": "On restricted Hartree–Fock orbitals, in x2c-TZVPPall, plus MP2's change on going to x2c-QZVPPall with added diffuse functions. Hf to Hg instead have cc-pwCVTZ-PP and cc-pwCVQZ-PP, with core potentials. The valence is correlated, with any shells just under it, and the rest is frozen. It isn't extrapolated to a complete basis.", "thermal_terms": "An ideal gas at 1 bar, of rigid rotors with PBE0-D3(BJ)'s unscaled harmonic vibrations. The entropy of modes under about 100 cm⁻¹ is damped by Grimme's formula. Only one conformer counts, so entropies and free energies of floppy molecules are rough. All the methods share these terms, and the spin–orbit shift.", "charges_and_bond_orders": "Intrinsic charges and spin populations come from the DFT code's own form of intrinsic atomic orbitals, and bond orders are Wiberg–Mayer indices in similar orbitals.", "spin_orbit_coupling": "Only degenerate radicals' first-order lowering is counted, from their PBE0 orbitals, or for a free atom from the DFT code's built-in PBE atom."}, "check_against_measurements": "This kind of step is unchecked, as the check had no such case. On 16 measured enthalpies of reductive elimination (of H2, CH4, SiH4 or a halogen, mostly from groups 13 and 14), ωB97M-V is off by a mean of 11 kJ/mol (3.7%), and passes the marks that were set beforehand.", "check_of_the_search": "Of 139 random reactions that were searched again, with 2.5 times the effort and other random starts, 0 of 263 species and 2 of 32 saddles came out over 4 kJ/mol lower. The largest fall in a barrier was 41 kJ/mol (13%). The reaction enthalpies moved by a mean of 0.1 kJ/mol (0.04%). That leaves out 1 whose repeat hadn't ended.", "products_less_reactants": {"enthalpy_at_298_K_kJ_per_mol": {"ωB97M-V": 235.7, "PBE0-D3(BJ)": 246.5, "r²SCAN-D4": 247.7, "ωB97M(2)": 242.2, "CCSD(T)": 247.7}, "agreement": "The 5 values agree on its sign. They span 12 kJ/mol, or 5% of ωB97M-V's.", "its_parts_kJ_per_mol": {"ωB97M-V electronic energy": 258.6, "spin–orbit shift": 0.0, "PBE0-D3(BJ) zero-point energy": -24.2, "heating to 298 K": 1.2}, "PBE0-D3(BJ)_entropy_at_298_K_J_per_mol_K": 148, "ωB97M-V_Gibbs_energy_at_1_bar_kJ_per_mol": {"298 K": 192, "500 K": 158, "700 K": 125}, "D3(BJ)_dispersion's_part_of_PBE0's_value_kJ_per_mol": 5.3}, "barrier": {"path": "One step, in the reactant's spin, in which a hydrogen moves from the ligand's β carbon to the centre, through a four-membered ring. No other mechanism was searched, and one may be faster.", "search": "It's the lowest found in 48 tries with the learned potential OrbMol-v2, refined in PBE0-D3(BJ). Only the potential's own saddle, which lies close by, was followed downhill to both sides.", "check_against_measurements": "This reaction counts as unchecked, as the check had too few cases like it. A check on 9 measured activation energies (of β-hydride elimination from alkyls of B, Al and Ga, and of the decay of SiH4, Si2H6 and GeH4) missed its marks, as only 5 gave a saddle in PBE0. With ωB97M-V added for such saddles, 9 of the same cases give one, and ωB97M-V is off by a mean of 10 kJ/mol (6.3%), and most on Si2H6, whose saddle lies under its products. Its changes between like molecules are 83% off, and too few are clear for a verdict.", "notes": ["In enthalpy the saddle lies below the separate products, so parting those takes more than this barrier."], "from_the_separate_reactants_to_the_saddle_without_tunnelling": {"enthalpy_at_298_K_kJ_per_mol": {"ωB97M-V": 142.6, "PBE0-D3(BJ)": 153.3, "r²SCAN-D4": 148.2, "ωB97M(2)": 147.9, "CCSD(T)": 148.4}, "agreement": "The 5 values agree on its sign. They span 11 kJ/mol, or 8% of ωB97M-V's.", "its_parts_kJ_per_mol": {"ωB97M-V electronic energy": 161.9, "spin–orbit shift": 0.0, "PBE0-D3(BJ) zero-point energy": -18.3, "heating to 298 K": -1.0}, "PBE0-D3(BJ)_entropy_at_298_K_J_per_mol_K": -24, "ωB97M-V_Gibbs_energy_at_1_bar_kJ_per_mol": {"298 K": 150, "500 K": 154, "700 K": 157}, "D3(BJ)_dispersion's_part_of_PBE0's_value_kJ_per_mol": -5.2}, "saddle_in_PBE0-D3(BJ)": {"imaginary_wavenumber_cm⁻¹": 215, "breaking": [{"bond": "C–H", "length_Å": 2.691, "order": 0.04}, {"bond": "Sc–O", "length_Å": 2.177, "order": 0.31}], "forming": [{"bond": "Sc–H", "length_Å": 1.886, "order": 0.68}], "moving_hydrogen's_intrinsic_charge_e": -0.47, "centre's_intrinsic_charge_e": 1.26, "atoms_Å": "Sc 0.000 0.000 0.000; C -1.288 -3.005 2.165; C -0.467 -1.820 2.634; O -0.174 -0.948 1.597; H -1.511 -3.677 2.997; H -0.746 -3.569 1.403; H -2.232 -2.668 1.732; H -1.014 -1.284 3.421; H 0.466 -2.177 3.090; C 1.481 2.109 -2.221; C 2.099 1.739 -0.932; O 2.042 0.631 -0.416; H 0.919 3.036 -2.093; H 2.292 2.319 -2.929; H 0.835 1.321 -2.603; H -0.377 1.844 0.117; H 2.718 2.507 -0.440; C -2.478 -2.300 -1.863; C -1.398 -1.459 -2.514; O -0.709 -0.688 -1.591; H -3.204 -1.661 -1.356; H -2.043 -2.975 -1.122; H -3.008 -2.899 -2.607; H -1.853 -0.806 -3.272; H -0.696 -2.115 -3.047"}}, "rates": {"method": "Transition-state theory for this one path, with no tunnelling or recrossing. It's capped where the step or its reverse would outrun the collisions of hard spheres 5 Å across. It's the forward rate alone, in the high-pressure limit, so a small molecule at a reactor's pressure can be far slower, and a surface far faster. The rates aren't checked against measurements, and an error of 10 kJ/mol changes one 8-fold at 300 °C. The methods share their entropies, whose error can be tenfold too, and isn't in the spread.", "200 °C": {"log10_of_the_rate_per_s": {"ωB97M-V": -8.2, "PBE0-D3(BJ)": -9.4, "r²SCAN-D4": -9.5, "ωB97M(2)": -8.9, "CCSD(T)": -9.5}, "spread_across_methods_in_powers_of_ten": 1.3, "in_ωB97M-V": {"set_by": "the products' parting", "ΔH_kJ_per_mol": 235, "log10_of_the_prefactor_of_exp(−ΔH/RT)_per_s": 17.8}}, "300 °C": {"log10_of_the_rate_per_s": {"ωB97M-V": -3.6, "PBE0-D3(BJ)": -4.5, "r²SCAN-D4": -4.6, "ωB97M(2)": -4.2, "CCSD(T)": -4.6}, "spread_across_methods_in_powers_of_ten": 1.1, "in_ωB97M-V": {"set_by": "the products' parting", "ΔH_kJ_per_mol": 235, "log10_of_the_prefactor_of_exp(−ΔH/RT)_per_s": 17.8}}, "400 °C": {"log10_of_the_rate_per_s": {"ωB97M-V": -0.3, "PBE0-D3(BJ)": -1.2, "r²SCAN-D4": -1.2, "ωB97M(2)": -0.8, "CCSD(T)": -1.2}, "spread_across_methods_in_powers_of_ten": 0.9, "in_ωB97M-V": {"set_by": "the products' parting", "ΔH_kJ_per_mol": 234, "log10_of_the_prefactor_of_exp(−ΔH/RT)_per_s": 17.9}}}, "species": [{"species": "Sc(OEt)3", "name": "triethoxoscandium", "formula": "C6H15O3Sc", "spin": "singlet", "starts_relaxed": {"by the learned potential": 48, "by DFT, until clearly higher": 3}, "in_PBE0-D3(BJ)": {"bonds_to_the_centre": [{"ligand": "OEt", "count": 3, "distances_Å": {"Sc–O": 1.873}, "bond_order": 0.89, "relaxed_force_constant_N_per_m": 343, "ligand's_intrinsic_charge_e": -0.47}], "angles_degrees": {"O–Sc–O": [120]}, "centre's_charge_e": {"intrinsic": 1.42, "Bader": 2.1}, "dipole_moment_D": 0.18, "highest_filled_level_eV": -7.16, "orbital_gap_eV": 5.85, "zero_point_energy_kJ_per_mol": 549.8, "entropy_at_298_K_J_per_mol_K": 547, "strongest_harmonic_infrared_bands_[cm⁻¹,km/mol]": [[589, 374], [938, 134], [1206, 1587], [2989, 310], [3122, 218]], "atoms_Å": "Sc 0.000 0.000 0.000; C 1.362 -1.566 3.470; C -0.042 -1.469 2.908; O -0.057 -0.845 1.670; H 1.356 -2.053 4.447; H 1.798 -0.571 3.583; H 2.003 -2.146 2.802; H -0.474 -2.476 2.823; H -0.677 -0.912 3.609; C 2.281 2.844 -1.710; C 1.504 2.858 -0.409; O 0.850 1.656 -0.188; H 2.782 3.800 -1.873; H 3.040 2.058 -1.694; H 1.612 2.655 -2.552; H 0.772 3.676 -0.430; H 2.186 3.069 0.426; C -0.832 -0.519 -3.886; C -1.251 -1.344 -2.687; O -0.752 -0.828 -1.501; H 0.256 -0.490 -3.970; H -1.193 0.507 -3.790; H -1.237 -0.941 -4.809; H -0.905 -2.379 -2.812; H -2.348 -1.388 -2.635"}}, {"species": "ScH(OEt)2", "name": "diethoxohydridoscandium", "formula": "C4H11O2Sc", "spin": "singlet", "starts_relaxed": {"by the learned potential": 32, "by DFT, until clearly higher": 3}, "in_PBE0-D3(BJ)": {"bonds_to_the_centre": [{"ligand": "H", "count": 1, "distances_Å": {"Sc–H": 1.858}, "bond_order": 0.73, "relaxed_force_constant_N_per_m": 128, "ligand's_intrinsic_charge_e": -0.48}, {"ligand": "OEt", "count": 2, "distances_Å": {"Sc–O": 1.855}, "bond_order": 0.95, "relaxed_force_constant_N_per_m": 351, "ligand's_intrinsic_charge_e": -0.44}], "angles_degrees": {"H–Sc–O": [118], "O–Sc–O": [123]}, "centre's_charge_e": {"intrinsic": 1.35, "Bader": 2.03}, "dipole_moment_D": 3.08, "highest_filled_level_eV": -6.85, "orbital_gap_eV": 5.3, "zero_point_energy_kJ_per_mol": 379.8, "entropy_at_298_K_J_per_mol_K": 433, "strongest_harmonic_infrared_bands_[cm⁻¹,km/mol]": [[193, 193], [630, 272], [1194, 591], [1228, 371], [1506, 306]], "atoms_Å": "Sc 0.000 0.000 0.000; H -1.374 -0.948 0.815; C 0.946 3.110 -2.140; C -0.404 2.816 -1.520; O -0.406 1.611 -0.825; H 0.926 4.062 -2.676; H 1.224 2.325 -2.846; H 1.719 3.166 -1.371; H -0.684 3.627 -0.836; H -1.174 2.784 -2.301; C 3.845 0.175 -0.628; C 3.065 -1.007 -0.091; O 1.709 -0.721 0.034; H 3.751 1.034 0.040; H 3.472 0.467 -1.612; H 4.905 -0.071 -0.722; H 3.192 -1.870 -0.756; H 3.463 -1.302 0.887"}}, {"species": "MeCHO", "name": "acetaldehyde", "formula": "C2H4O", "smiles": "CC=O", "spin": "singlet"}], "run_times": ["search over shapes, conformers and spins, with the learned potential OrbMol-v2, 3 runs (7 to 25 atoms): 18 to 222 s each on 4 vCPUs (AMD EPYC).", "PBE0-D3(BJ) relaxations and vibrations, in the DFT code, 2 runs (18 to 25 atoms): 338 to 492 s each on 8 vCPUs (AMD EPYC).", "single points in four functionals, with PBE0's charges and bond orders, in the DFT code, 3 runs (18 to 25 atoms): 105 to 225 s each on 8 vCPUs (AMD EPYC).", "PBE0-D3(BJ) relaxations and vibrations, in the DFT code (7 atoms): 23 s on 4 vCPUs (AMD EPYC).", "single points in four functionals, with PBE0's charges and bond orders, in the DFT code (7 atoms): 18 s on 4 vCPUs (AMD EPYC).", "CCSD(T) in a triple-zeta basis, and MP2 in a quadruple-zeta one, in the DFT code (25 atoms): 36 s on one H100.", "CCSD(T) in a triple-zeta basis, and MP2 in a quadruple-zeta one, in the DFT code (18 atoms): 365 s on 16 vCPUs (AMD EPYC).", "CCSD(T) in a triple-zeta basis, and MP2 in a quadruple-zeta one, in the DFT code (7 atoms): 10 s on 4 vCPUs (AMD EPYC).", "search for the saddle point, with the learned potential OrbMol-v2 (25 atoms): 661 s on 4 vCPUs (AMD EPYC).", "PBE0-D3(BJ) saddle search and vibrations, in the DFT code (25 atoms): 251 s on 8 vCPUs (AMD EPYC).", "CCSD(T) in a triple-zeta basis, and MP2 in a quadruple-zeta one, in the DFT code (25 atoms): 42 s on one H200."]}